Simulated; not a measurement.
{"formula": "HfNb3C2As2", "space_group": "P3m1", "property": "plasma frequency and Fermi velocity", "method": {"name": "r²SCAN", "program": "The DFT code and BoltzTraP2 26.3.1", "known_error": "In our tests on 28 metals, its plasma frequencies missed the measured ones by 13% in the median and were mostly too high, most of all in the magnets Fe and FeSn, at 1.7 and 2.6 times the measured."}, "notes": ["BoltzTraP2 interpolated the bands from 216 irreducible k-points. The sums over the Fermi surface are at 300 K, without spin–orbit coupling. The plasma frequency is Drude's, unscreened. All electrons are taken to have one mean free path λ, which isn't calculated. Correlations that make electrons heavier are left out."], "values": {"plasma_frequency_eV": 3.86, "rms_fermi_velocity_1e5_m_per_s": 5.84, "resistivity_times_mean_free_path_1e-16_ohm_m2": 20.0, "lowest_plasma_frequency_eV": 3.82, "highest_plasma_frequency_eV": 3.94, "resistivity_times_mean_free_path_along_best_axis_1e-16_ohm_m2": 19.0, "resistivity_times_mean_free_path_along_worst_axis_1e-16_ohm_m2": 20.6}, "structure": {"cell": {"a": 3.356, "c": 12.029}, "sites": [["Hf", "1a", 0, 0, 0], ["Nb", "1a", 0, 0, 0.3118], ["Nb", "1b", "1/3", "2/3", 0.4985], ["Nb", "1b", "1/3", "2/3", 0.8038], ["C", "1c", "2/3", "1/3", 0.4057], ["C", "1c", "2/3", "1/3", 0.9006], ["As", "1a", 0, 0, 0.6523], ["As", "1b", "1/3", "2/3", 0.161]], "relaxed_in": "r²SCAN", "starting_structure": "a calculated one from the Open Quantum Materials Database"}, "ground_state": {"method": "r²SCAN", "program": "dft", "energy_above_hull_meV_per_atom": 4, "magnetic_order": "none"}, "notes_on_the_results": {"notes": ["The plasma frequency is 3.82 eV in the ab plane and 3.94 along c, with a root mean square of 3.86. On their own k-mesh, these sums have 0.25 states per eV and atom at the Fermi level.", "The resistivity times λ is 20.6 × 10⁻¹⁶ Ω m² in the ab plane and 19.0 along c, with a harmonic mean of 20.0."]}, "run_times": {"this_property": ["r²SCAN single point with band energies (8 atoms, 576 k-points, bands at 88 k-points): 21 s on 4 vCPUs (AMD EPYC).", "r²SCAN single point with band energies, 2 runs (8 atoms, 576 k-points): 14 s (bands at 216 k-points) and 18 s (bands at 320 k-points) on 16 vCPUs (AMD EPYC).", "BoltzTraP2, band interpolation and Boltzmann transport, 2 runs (8 atoms, 5 bands): 7 s (88 irreducible k-points) and 7 s (216 irreducible k-points) on 4 vCPUs (AMD EPYC).", "Together these used 11 vCPU-minutes."]}}